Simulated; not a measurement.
{"formula": "V4GeC2As", "space_group": "P-6m2", "property": "relaxed structure and formation energy", "method": {"name": "r²SCAN", "program": "dft", "known_error": "On alloys and other crystals with few anions or none in our tests, it missed measured formation enthalpies by 0.05 eV per atom and volumes by 1.5% on average. Its competing phases and elements may have used any of our builds. Put on one zero, their energies agreed within 0.13 meV per atom in nine of ten, but about one magnetic run in fifty ended in another state."}, "notes": ["A learned potential took the relaxation's first steps, and DFT finished it. No distortion of lower symmetry was looked for, except any that an order of spins or orbitals brings, so the crystal may be unstable against one.", "The hull is built from a list of measured and predicted phases of these elements, in the same method. Most of those were relaxed by a learned potential and then loosely by DFT, which in a few left the potential's cell as it was.", "In our tests the cohesive energies of 22 transition metals missed by 0.4 eV per atom on average, and a compound carries its elements' errors in proportion.", "The states at the Fermi level are averaged over about 0.1 eV.", "A label such as V1 counts that element's sites, in the structure's order.", "Our list of phases has no other structure of this formula, so none was compared."], "values": {"formation_energy_eV_per_atom": -0.571, "energy_above_hull_meV_per_atom": 22, "cohesive_energy_eV_per_atom": 5.65, "band_gap_eV": 0.0, "states_at_fermi_level_per_eV_per_atom": 0.69, "unenhanced_sommerfeld_coefficient_mJ_per_K2_per_mol_of_atoms": 1.62, "density_g_per_cm3": 6.62, "volume_Å3_per_atom": 11.77, "magnetic_order": "none", "dimensions_of_bonding": 3, "is_polar": false, "nearest_neighbours_Å": {"V–C": 2.04, "V–As": 2.52, "V–Ge": 2.61}, "neighbours": {"V1": "3 C at 2.06 Å, 3 As at 2.52 Å and 9 V (3 at 2.74 and 6 at 3.05 Å) [VC₃As₃ octahedron, angles 75 to 96°]", "V2": "3 C at 2.04 Å, 3 Ge at 2.61 Å and 9 V (3 at 2.74 and 6 at 3.05 Å)", "Ge": "6 V at 2.61 Å and 6 Ge at 3.05 Å", "C": "6 V (3 at 2.04 and 3 at 2.06 Å)", "As": "6 V at 2.52 Å"}, "lowest_mixture_of_other_formulas": [{"formula": "V2GeC", "space_group": "P6_3/mmc", "share_of_atoms": 0.375, "formation_energy_eV_per_atom": -0.536, "structure_is_from": "the Materials Project"}, {"formula": "V6C5", "space_group": "P3_112", "share_of_atoms": 0.344, "formation_energy_eV_per_atom": -0.662, "structure_is_from": "the Materials Project"}, {"formula": "VAs", "space_group": "Cmcm", "share_of_atoms": 0.25, "formation_energy_eV_per_atom": -0.658, "structure_is_from": "the Materials Project"}, {"formula": "Ge", "share_of_atoms": 0.031}], "energy_above_that_mixture_meV_per_atom": 22}, "structure": {"cell": {"a": 3.054, "c": 11.658}, "sites": [["V", "2g", 0, 0, 0.3454], ["V", "2h", "1/3", "2/3", 0.1656], ["Ge", "1a", 0, 0, 0], ["C", "2i", "2/3", "1/3", 0.2541], ["As", "1d", "1/3", "2/3", 0.5]], "relaxed_in": "r²SCAN", "before_relaxation": {"source": "a calculated one from the Open Quantum Materials Database", "space_group": "P-6m2", "cell": {"a": 3.049, "c": 11.819}, "sites": [["V", "2g", 0, 0, 0.3446], ["V", "2h", "1/3", "2/3", 0.1663], ["Ge", "1a", 0, 0, 0], ["C", "2i", "2/3", "1/3", 0.254], ["As", "1d", "1/3", "2/3", 0.5]]}}, "notes_on_the_results": {"notes": ["Through its 3 C and 3 As, V1 shares a face with 1 V, edges with 9 V, and corners with 9 V (V–C/As–V 139 to 179°). Through its 3 C, V2 shares edges with 3 V, and corners with 9 V (V–C–V 97 to 179°). That count leaves out Ge.", "The formation energy is relative to bcc V, diamond Ge, graphite and black As (not its usual form).", "No lower state came from starting with parallel or opposed spins."]}, "run_times": {"relaxation_and_ground_state": ["The learned potential PET-OMat, first guess at the structure, which DFT may not use (8 atoms): 13 s on 4 vCPUs (AMD EPYC).", "r²SCAN single point, 13 runs: from 7 s (8 atoms, 432 k-points, light settings) to 42 s (16 atoms, 288 k-points, spin-polarised, light settings) on 4 vCPUs, summing to 4.2 min.", "r²SCAN single point, 3 runs (16 atoms, 288 k-points, spin-polarised, light settings): 14 to 23 s each on 16 vCPUs (AMD EPYC), summing to 57 s.", "r²SCAN relaxation (8 atoms, 576 k-points, 5 steps): 27 s on 4 vCPUs (Intel Xeon).", "r²SCAN single point with band energies (8 atoms, 676 k-points, bands at 204 k-points): 29 s on 4 vCPUs (AMD EPYC).", "Together these used 37 vCPU-minutes."]}}